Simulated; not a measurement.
{"formula": "MgPd3", "space_group": "Pm-3m", "property": "surface energy and work function", "of": {"face": "(1 1 0)", "termination": "half a plane of Pd, with MgPd at 1.39 Å beneath it as cut"}, "method": {"name": "r²SCAN on a slab", "program": "dft", "known_error": "In our r²SCAN tests, work functions were 0.2 eV too low on average and up to 0.7 (37 faces of 16 crystals), and five elements' mean surface energies within 21% of measurement; compounds' are untested."}, "notes": ["The surface stress is rough: in our test on one face of a metal, it went from 0.8 to 1.9 N/m with the mesh and the thickness.", "The cut leaves half of one plane on each side, and a face that ends in a whole plane can have very different values.", "The cut breaks 27.4 Mg–Pd (2.78 Å) and 27.4 Pd–Pd (2.78 Å) bonds per nm², for the two new faces together.", "The slab is bare and stoichiometric. A learned potential (PET-OMat) chose its cut and starting positions, from which r²SCAN relaxed it. A reconstruction may have been missed, and no other thickness was tried.", "The remaining notes are on the crystal's structure and ground state.", "A real form can lie above another if it is made at high pressure or temperature. DFT can also misrank two forms, as r²SCAN puts rutile above anatase, and hcp Co above bcc."], "caution": "The crystal's structure or ground state is in some doubt; see the notes after the results.", "values": {"surface_energy_J_per_m2": 1.57, "work_function_eV": 4.47, "tensile_surface_stress_averaged_over_directions_N_per_m": 1.6, "outer_atoms_move_out_from_slab_middle_A": {"Pd": -0.15}}, "structure": {"cell": {"a": 3.931}, "sites": [["Mg", "1a", 0, 0, 0], ["Pd", "3c", 0, 0.5, 0.5]], "relaxed_in": "r²SCAN", "starting_structure": "a calculated one from the Materials Project", "slab": {"atoms": 48, "thickness_A": 16.7, "surface_cell": {"a": 5.56, "b": 7.86, "gamma": 90.0}}}, "ground_state": {"method": "r²SCAN", "program": "dft", "energy_above_hull_meV_per_atom": 8, "magnetic_order": "none"}, "notes_on_the_results": {"notes": ["Another cut of this face gives 1.6 J/m², as the mean of its two sides.", "The remaining notes are on the crystal's structure and ground state.", "The crystal lies 8 meV per atom above another structure of this formula, one from the Materials Project in space group I4/mmm."]}, "run_times": {"this_property": ["The learned potential PET-OMat, first guess at the structure, which DFT may not use (4 atoms): 9 s on 4 vCPUs (Intel Xeon).", "The learned potential PET-OMat, screening and relaxations of candidate slabs, 3 runs (at most 112 atoms): from 28 s (1 face) to 50 s (8 faces) on 16 vCPUs, summing to 1.9 min.", "r²SCAN relaxation in a fixed cell, 4 runs (cell with vacuum): from 20 s (28 atoms, 49 k-points, 4 steps) to 1.9 min (48 atoms, 35 k-points, 5 steps) on 16 vCPUs, summing to 3.6 min.", "r²SCAN single point, 6 runs: from 12 s (4 atoms, 3,332 k-points) to 3.0 min (16 atoms, 196 k-points, cell with vacuum) on 4 vCPUs (Intel Xeon), summing to 7.5 min.", "r²SCAN single point, 2 runs (cell with vacuum): 71 s (24 atoms, 140 k-points) and 1.7 min (48 atoms, 70 k-points) on 16 vCPUs (Intel Xeon).", "Together these used 2.8 vCPU-hours.", "These runs were for 4 cuts of its faces together."]}}